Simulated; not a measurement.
{"formula": "Ba2ZnBiAs", "space_group": "P2_1/m", "property": "Seebeck coefficient against doping and temperature", "of": {"carriers": "holes"}, "method": {"name": "Boltzmann equation at a constant relaxation time, on HSE06's bands with spin–orbit coupling, as our own script fitted them to its levels and r²SCAN's", "program": "The DFT code and BoltzTraP2 26.3.1", "known_error": "In our tests on 16 doped crystals with gaps under 1 eV in r²SCAN, it missed 66 measured coefficients by 20 μV/K in the median, and nine in ten by under 70. Our checks add no k-points between the lines that a note describes, so a value can occasionally be off by several times what they show, above all where many bands cross near an edge, as in a supercell."}, "notes": ["The undoped values hang on the gap, and the coefficient above all on the assumption that electrons and holes have the same relaxation time. At 300 K they hold only for a perfect crystal, since a real one's defects can outnumber so few carriers.", "Each mass is that of one parabolic band with as many holes and the same conductivity or Seebeck coefficient. Those are of the holes alone, and count the undoped crystal's own among them.", "The values without an axis are for grains of all orientations side by side. In so low a symmetry the axes are the conductivity's principal ones, which are found anew at each doping and temperature.", "While one sign of carrier conducts, the coefficient depends on how the relaxation time changes with energy, and not on its length. The second set of values has scattering in proportion to the density of states, which in doped crystals missed measurements by more, nearly always falling short, and sometimes had the wrong sign.", "The highest power factor is sought among the dopings of 10¹⁷ to 10²¹ per cm³ that give the coefficient the carriers' own sign, and leave the Fermi level within 0.5 eV of the gap.", "Doping only moves the Fermi level in the static crystal's bands, which is crude at 10²¹ per cm³. Phonon drag and polarons are left out, and whether the crystal can be so doped or so heated isn't calculated.", "The remaining notes are on the crystal's structure and ground state.", "Without spin–orbit coupling, the gap in r²SCAN+rVV10 of a compound of Pb, Bi or Po can be far wider than the real one, as it is in PbTe and Bi₂Te₃.", "With spin–orbit coupling a gap in r²SCAN+rVV10 is usually too narrow, so it needn't be nearer the real one than the gap without."], "caution": "Some of these results are doubtful; see the notes after them.", "values": {"net_doping_per_cm3": [1e+18, 1e+19, 1e+20, 1e+21], "seebeck_coefficient_microvolt_per_K": {"300 K": [308, 139, 51, null], "600 K": [408, 233, 97, null], "900 K": [200, 278, 135, null]}, "seebeck_coefficient_with_scattering_by_density_of_states_microvolt_per_K": {"300 K": [240, 79, 7, null], "600 K": [336, 153, 26, null], "900 K": [304, 205, 53, null]}, "seebeck_coefficient_by_axis_microvolt_per_K": {"best conducting": {"300 K": [309, 140, 52, null], "600 K": [413, 235, 99, null], "900 K": [256, 285, 137, null]}, "second": {"300 K": [304, 142, 58, null], "600 K": [408, 243, 105, null], "900 K": [88, 280, 137, null]}, "third": {"300 K": [304, 128, 33, null], "600 K": [367, 208, 66, null], "900 K": [0, 215, 102, null]}}, "conductivity_over_relaxation_time_1e18_per_ohm_m_s": {"300 K": [0.16, 1.4, 9.6, null], "600 K": [0.13, 1.2, 8.9, null], "900 K": [0.33, 1.0, 7.8, null]}, "conductivity_over_relaxation_time_by_axis_1e18_per_ohm_m_s": {"best conducting": {"300 K": [0.36, 3.2, 22, null], "600 K": [0.3, 2.8, 21, null], "900 K": [0.73, 2.4, 18, null]}, "second": {"300 K": [0.061, 0.55, 4.3, null], "600 K": [0.052, 0.48, 4.0, null], "900 K": [0.15, 0.44, 3.5, null]}, "third": {"300 K": [0.052, 0.44, 2.2, null], "600 K": [0.039, 0.34, 1.9, null], "900 K": [0.12, 0.27, 1.6, null]}}, "undoped_seebeck_coefficient_microvolt_per_K": {"300 K": 471, "600 K": 213, "900 K": 130}, "undoped_seebeck_coefficient_with_scattering_by_density_of_states_microvolt_per_K": {"300 K": 948, "600 K": 474, "900 K": 315}, "undoped_seebeck_coefficient_by_axis_microvolt_per_K": {"best conducting": {"300 K": 656, "600 K": 321, "900 K": 203}, "second": {"300 K": -18, "600 K": -82, "900 K": -47}, "third": {"300 K": 160, "600 K": 29, "900 K": -47}}, "undoped_conductivity_over_relaxation_time_1e18_per_ohm_m_s": {"300 K": 3.3e-05, "600 K": 0.026, "900 K": 0.3}, "undoped_conductivity_over_relaxation_time_by_axis_1e18_per_ohm_m_s": {"best conducting": {"300 K": 6.8e-05, "600 K": 0.054, "900 K": 0.63}, "second": {"300 K": 1.7e-05, "600 K": 0.013, "900 K": 0.15}, "third": {"300 K": 1.3e-05, "600 K": 0.01, "900 K": 0.11}}, "undoped_carriers_of_each_sign_per_cm3": {"300 K": 150000000000000.0, "600 K": 1.5e+17, "900 K": 2.1e+18}, "fermi_level_below_the_valence_band_top_eV": {"300 K": [-0.02, 0.06, 0.23, null], "600 K": [-0.12, 0.01, 0.21, null], "900 K": [-0.17, -0.05, 0.17, null]}, "conductivity_mass_in_electron_masses": {"300 K": [0.18, 0.2, 0.29, null], "600 K": [0.22, 0.24, 0.32, null], "900 K": [0.28, 0.29, 0.36, null]}, "seebeck_mass_in_electron_masses": {"300 K": [0.23, 0.26, 0.37, null], "600 K": [0.28, 0.3, 0.38, null], "900 K": [0.33, 0.33, 0.38, null]}, "highest_power_factor_over_relaxation_time_1e10_W_per_m_K2_s": {"300 K": 2.8, "600 K": 8.7, "900 K": 14}, "doping_at_that_power_factor_per_cm3": {"300 K": 1e+19, "600 K": 7e+19, "900 K": 8e+19}, "seebeck_coefficient_at_that_power_factor_microvolt_per_K": {"300 K": 120, "600 K": 117, "900 K": 146}, "gap_of_these_bands_eV": 0.57}, "structure": {"cell": {"a": 7.86, "b": 4.691, "c": 10.046, "beta": 106.4}, "sites": [["Ba", "2e", 0.1993, 0.25, 0.3982], ["Ba", "2e", 0.2369, 0.25, 0.9682], ["Zn", "2e", 0.5179, 0.25, 0.7378], ["Bi", "2e", 0.6798, 0.25, 0.3036], ["As", "2e", 0.8286, 0.25, 0.8261]], "relaxed_in": "r²SCAN+rVV10", "starting_structure": "a calculated one from the Alexandria database"}, "ground_state": {"method": "r²SCAN+rVV10", "program": "dft", "energy_above_hull_meV_per_atom": 26, "magnetic_order": "none"}, "notes_on_the_results": {"notes": ["The bands are r²SCAN's, corrected by a fit to HSE06's own levels at 36 k-points. Near the edges the fit misses a point that is left out of it by about 8 meV, on average.", "The bands have a gap of 0.57 eV, against a gap of 0.38 eV in r²SCAN with spin–orbit coupling. HSE06 was made self-consistent on a thin k-mesh, which can widen a narrow gap by about 0.05 eV.", "Within 0.3 eV of their top, the valence bands have maxima at Γ (one valley).", "The sums count the calculated bands' states within 1.2 eV of the band edges, with BoltzTraP2's limit on the Fermi function's argument (fd._FD_XMAX) set to 60. For the second set, our script finds the mean squared velocity at each energy in bins of 0.005 meV, on up to eight randomly shifted k-meshes.", "BoltzTraP2 interpolated the bands from 933 k-points that symmetry leaves distinct, and misses further points near the edges by about 1 meV. The crystal's lattice planes lie up to 9.6 Å apart, so each k-point near a band edge was put on a line of 12 across the zone, at right angles to those planes. As a check, the sums were repeated with lines of half as many, and with a Fourier series that is smoother from one line to the next, each time with other random shifts. That changes the given tables of Seebeck coefficients and conductivities by 3% or less, with a coefficient's size taken as at least 86 μV/K and at most 500.", "The undoped crystal's own electrons and holes change the coefficient by 10 μV/K or more up to 10¹⁸ per cm³ at 600 K and up to 10¹⁹ at 900 K, and the second set's often at heavier doping and lower temperature too. Those values hang on the gap, and on giving electrons and holes the same relaxation time.", "A null Seebeck coefficient at one doping is where the Fermi level would lie over 0.5 eV beyond the gap, which wasn't calculated."]}, "run_times": {"this_property": ["r²SCAN single point, 2 runs (10 atoms): 13 s (32 k-points) and 28 s (120 k-points) on 4 vCPUs (AMD EPYC).", "r²SCAN single point with band energies (10 atoms, 60 k-points, bands at 119 k-points): 15 s on 16 vCPUs (AMD EPYC).", "r²SCAN single point with band energies (10 atoms, 60 k-points, bands at 20 k-points): 22 s on 4 vCPUs (AMD EPYC).", "r²SCAN+SOC single point with band energies, 8 runs (10 atoms, 48 k-points): from 15 s (bands at 6 k-points) to 63 s (bands at 61 k-points) on 16 vCPUs, summing to 4.2 min.", "Gaussian-process model of a hybrid's correction to the bands, 3 runs: 1 to 2 s each on 4 vCPUs (Intel Xeon), summing to 4 s.", "HSE06+SOC single point with band energies, 2 runs (10 atoms, 12 k-points, light settings): 2.0 min (bands at 18 k-points) and 2.0 min (bands at 12 k-points) on 16 vCPUs (AMD EPYC).", "r²SCAN+SOC single point with band energies, 5 runs (10 atoms, 48 k-points): from 54 s (bands at 114 k-points) to 1.8 min (bands at 115 k-points) on 16 vCPUs (Intel Xeon), summing to 5.9 min.", "BoltzTraP2, band interpolation and Boltzmann transport, 3 runs (10 atoms, 8 bands): from 23 s (933 irreducible k-points) to 42 s (813 irreducible k-points) on 4 vCPUs (AMD EPYC), summing to 1.7 min.", "BoltzTraP2, band interpolation and search for valleys (10 atoms, 8 bands, 365 irreducible k-points): 15 s on 4 vCPUs (AMD EPYC).", "Together these used 4.0 vCPU-hours."]}}